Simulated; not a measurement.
{"formula": "BaVO3", "space_group": "Pm-3m", "property": "magnetic ordering temperature, exchange couplings and magnons", "method": {"name": "r²SCAN linear response, with a classical Monte Carlo", "program": "The DFT code and UppASD 6.0.2"}, "notes": ["The spins are turned slightly, with all the electrons free to relax, and the energy is mapped on E = −Σ J e·e over pairs of unit vectors, so a positive J favours parallel spins.", "The response leaves out the U with which the crystal was relaxed.", "The Curie–Weiss temperature is much rougher than an ordering temperature, and can have the wrong sign where couplings compete.", "A coupling's neighbours are the number of such pairs that an atom of its first site has, on average.", "The remaining notes are on the crystal's structure and ground state.", "A real form can lie above another if it is made at high pressure or temperature. DFT can also misrank two forms, as r²SCAN puts rutile above anatase, and hcp Co above bcc.", "r²SCAN+U can choose the wrong magnetic order, or give one to a crystal that really has none.", "A U can give moments to a compound with one d electron that really has none, as it does the metal SrVO₃, and VO₂, whose ions really pair."], "caution": "Some of these results are doubtful; see the notes after them.", "values": {"curie_temperature_K": 266, "mean_field_temperature_K": 656, "curie_weiss_temperature_K": 656, "model_keeps_the_order": true, "magnon_bandwidth_meV": 794, "mean_spins_with_what_they_induce_μB": {"V": 1.0}, "chief_couplings": [{"pair": "V–V", "distance_Å": 3.94, "neighbours": 6, "J_meV": 39.8}, {"pair": "V–V", "distance_Å": 5.57, "neighbours": 12, "J_meV": -0.41}, {"pair": "V–V", "distance_Å": 7.88, "neighbours": 6, "J_meV": -6.0}, {"pair": "V–V", "distance_Å": 8.81, "neighbours": 24, "J_meV": -1.6}]}, "structure": {"cell": {"a": 3.939}, "sites": [["Ba", "1a", 0, 0, 0], ["V", "1b", 0.5, 0.5, 0.5], ["O", "3c", 0, 0.5, 0.5]], "relaxed_in": "r²SCAN+U (U = 1 eV on V)", "starting_structure": "a calculated one from the Materials Project"}, "measured": ["Measurements find no magnetic order, above 20 K, by magnetic susceptibility (quoted by Bannikov, arXiv:1411.5128, 2014)."], "ground_state": {"method": "r²SCAN+U", "program": "dft", "energy_above_hull_meV_per_atom": 94, "magnetic_order": "ferromagnetic"}, "notes_on_the_results": {"notes": ["An oxide or a halide without a gap is often a false metal, whose couplings can be far from the real crystal's.", "In this calculation it is a metal.", "All of one atom's couplings add up to: V +170 meV. The model fades them out between 12 and 24 Å, and each sum is of the faded ones, though the chief couplings are given whole.", "In the model this order is stable against every small turn, so no spiral, canting or other order lies lower.", "Moments this small change their size as they turn, which the model leaves out, so the temperatures may be wrong by a factor of two or more. Couplings that oppose this order cancel 36% of those that favour it. The Monte Carlo's figure is sensitive to errors in that share.", "The magnons are from linear spin-wave theory without anisotropy, and the stiffness D of ħω = Dq² is 86 meV Å². That is an exchange stiffness A of 0.56 pJ/m. But the long waves depend too much on distant couplings for that to be given as a value. The higher magnons would be broadened by the electrons' spin flips. The model holds these small moments at a fixed size, so its magnons may be far off.", "The response is on a k-mesh of 1,458 points, with a smearing of 0.1 eV.", "A metal's distant couplings converge slowly. In our test on 142 metals of up to 16 atoms, by the force theorem, a k-mesh 1.5 times as fine, with the couplings faded out by 36 Å, changed the mean-field temperature by a median 1%. It changed those stiffnesses and magnon speeds that we would give as values by a median 3%, and one in ten by over 14%, and it reversed the order's stability against small turns in 9 of the metals.", "The remaining notes are on the crystal's structure and ground state.", "The ground state's band gap isn't given, since it didn't pass our checks.", "Another structure of this formula, one from the Materials Project in space group C2, lies 29 meV per atom below the crystal.", "The lowest calculated mixture of competing phases rests on the fitted energy of V, with which that metal's compounds are usually off by 0.1 eV for each of its atoms, and seldom by over 0.3. Alloys and other metal-rich compounds of V are left out in r²SCAN+U, and one of them might lower the mixture.", "The V ions lie on a symmetry axis and, by a rough count from the net moment, may have their d level partly filled, and no run started from a Jahn–Teller distortion that alternates from ion to ion. So r²SCAN+U could have missed a gap that needs such a distortion, or an order of the orbitals or charges."]}, "run_times": {"this_property": ["r²SCAN single point (5 atoms, 256 k-points, spin-polarised, light settings): 3 s on 4 vCPUs (Intel Xeon).", "r²SCAN single point with exchange couplings (5 atoms, 1,458 k-points, spin-polarised): 1.7 min on 4 vCPUs (Intel Xeon).", "UppASD, classical Heisenberg Monte Carlo temperature scan with the model's ground state and spin waves (1 spin and 474 couplings per cell, supercells of some thousands of spins): 8.5 min on 2 vCPUs (AMD EPYC).", "Together these used 24 vCPU-minutes."]}}